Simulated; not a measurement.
{"material": "amorphous Si₇₉B₂₁ oxynitride with 20% N", "nominal_atomic_percent": {"B": 7.71, "N": 12.65, "O": 50.62, "Si": 29.02}, "how_its_cells_were_made": "The learned potential PET-MAD-S 1.6 cooled 6 melts of about 98 atoms (starting temperature 4100 to 4500 K) at 110 to 120 K/ps, with its pressure corrected to DFT's, to 45% of their starting temperature, and then to 300 K in a few ps. VASP, in r²SCAN+rVV10 without spin, then relaxed each glass's atoms and volume at 0 K. Springs kept the hot anions from pairing. So fast a quench leaves more disorder than a real glass has, and the composition may really crystallise or unmix.", "cell": "Number 2 of 6. One cell's values scatter about the glass's.", "atoms_in_the_cell": {"B": 7, "N": 13, "O": 51, "Si": 30}, "structure": {"method": "A learned potential's quench, last relaxed in r²SCAN+rVV10 by our DFT code.", "cubic_cell_side_angstrom": 10.974, "positions_angstrom": {"B": [[2.59, 1.36, 7.92], [1.14, 2.98, 6.61], [5.13, 0.03, 6.72], [8.94, 7.8, 8.61], [2.93, 4.37, 10.6], [1.9, 10.68, 9.65], [3.8, 6.07, 3.71]], "N": [[1.47, 3.96, 5.58], [10.46, 2.47, 9.79], [7.51, 2.2, 0.17], [4.78, 7.99, 9.1], [3.34, 9.38, 1.85], [10.07, 1.25, 1.16], [10.79, 3.31, 7.09], [8.81, 7.28, 9.96], [8.28, 3.45, 2.64], [3.61, 7.22, 2.87], [10.46, 8.28, 3.98], [9.3, 9.18, 8.76], [8.21, 2.53, 7.68]], "O": [[1.99, 8.14, 8.73], [2.14, 0.17, 8.43], [5.84, 3.5, 8.32], [1.71, 9.95, 4.91], [8.17, 10.93, 6.78], [10.7, 4.08, 1.3], [9.75, 1.22, 3.74], [3.82, 0.12, 6.24], [0.78, 10.88, 10.37], [2.89, 7.38, 0.1], [10.38, 9.86, 6.25], [4.38, 9.4, 4.4], [3.62, 8.15, 6.66], [1.87, 1.9, 6.92], [9.01, 0.0, 10.44], [7.7, 2.04, 5.06], [2.97, 9.93, 10.28], [5.84, 4.01, 1.29], [9.62, 5.98, 2.91], [7.37, 5.0, 6.67], [3.72, 2.86, 2.56], [1.2, 1.83, 2.77], [5.97, 8.87, 2.36], [3.21, 5.95, 4.92], [7.87, 4.81, 9.21], [3.63, 2.01, 8.52], [3.36, 4.77, 0.87], [8.7, 7.15, 7.44], [8.33, 5.0, 0.75], [1.02, 7.83, 1.83], [3.32, 0.65, 3.73], [1.01, 7.9, 6.25], [5.28, 10.67, 0.53], [0.34, 10.32, 2.59], [8.12, 6.9, 4.94], [10.22, 0.72, 8.11], [10.34, 5.14, 9.97], [9.85, 3.64, 4.57], [1.66, 3.89, 10.45], [5.89, 1.17, 6.67], [7.6, 10.94, 1.81], [4.62, 5.09, 3.27], [5.59, 9.85, 7.23], [2.25, 5.94, 7.31], [3.87, 4.05, 6.8], [6.14, 7.36, 6.72], [7.33, 9.12, 0.02], [9.76, 8.87, 1.03], [3.75, 4.42, 9.53], [2.98, 0.96, 1.04], [10.44, 5.91, 5.47]], "Si": [[9.87, 2.34, 8.15], [9.49, 10.34, 7.5], [7.54, 6.61, 6.45], [8.82, 2.53, 4.01], [7.49, 1.4, 6.56], [4.46, 8.71, 2.96], [8.39, 0.96, 0.77], [10.77, 4.35, 5.67], [3.3, 8.17, 9.72], [10.47, 0.89, 10.5], [6.54, 9.86, 1.19], [7.32, 3.98, 7.96], [8.89, 8.97, 10.54], [2.61, 7.84, 1.62], [7.32, 3.43, 1.18], [2.74, 4.97, 6.1], [10.85, 0.91, 2.58], [3.7, 10.53, 0.72], [2.23, 7.56, 7.22], [2.77, 1.58, 2.55], [3.24, 10.48, 4.86], [5.05, 8.32, 7.5], [10.78, 8.81, 2.31], [0.07, 3.86, 10.66], [9.39, 4.64, 2.06], [4.4, 4.18, 1.96], [8.82, 5.64, 10.19], [9.64, 6.79, 4.35], [0.41, 9.04, 5.3], [4.25, 3.51, 8.28]]}}, "density": {"method": "The volume that VASP's r²SCAN+rVV10 gave after the learned potential's quench.", "known_error": "It was 4% from the measured density (root mean square) in 45 oxide glasses and dense films.", "g_per_cm3": 2.41}, "thermal_conductivity": {"method": "Calculated by the harmonic theory of Allen and Feldman, in r²SCAN+rVV10 without spin, by our plane-wave PAW DFT code. That relaxed the cell's atoms again at its volume, to 0.003 eV/Å, and found its force constants by perturbation theory, at 500 eV and Γ. They were interpolated to 4×4×4 wavevectors, with the long-ranged forces of the Born charges. A mode's diffusivity sums its couplings to the others by the heat flux, and we gave that sum's delta function a Gaussian's standard deviation of 1.7 meV, which is four spacings of the lower half of the modes. The modes have Bose–Einstein statistics, and the structure is frozen at every temperature. Anharmonicity, the long free paths of sound waves, any electrons' heat and a film's interfaces are left out.", "known_error": "It usually reads low, and it failed its check on films. For about 55 bulk oxide glasses at room temperature, it gave a median 0.8 of the measured value, and 0.65 to 1.1 for eight in ten. About a quarter of those were measured as diffusivities, which we multiplied by our own heat capacities. For 19 oxide and nitride films the median was 0.8 too, but that range was 0.5 to 1.6, and it predicted the changes between one laboratory's films no better than assuming none. In–Zn and In–Ga–Zn oxides read 0.45 to 0.75, and no oxide of Hf or Zr could be checked. Other temperatures are nearly unchecked, and the cold values can be much lower still, as Si₃N₄'s was at 100 K.", "at_300_k_w_per_m_k": 1.04, "along_x_y_and_z_at_300_k_w_per_m_k": [1.16, 0.971, 0.993], "by_temperature_w_per_m_k": {"100 K": 0.485, "150 K": 0.695, "200 K": 0.845, "250 K": 0.956, "300 K": 1.04, "400 K": 1.16, "500 K": 1.23, "600 K": 1.28}}, "dielectric_response": {"method": "Perturbation theory in r²SCAN+rVV10 by our DFT code, on a shifted 2×2×2 mesh, with the ions' part from the harmonic modes at Γ. One soft mode can dominate that part in a cell.", "known_error": "These weren't themselves checked against measurements. In 356 oxide cells both constants were a median 2% above those of a method in VASP, whose static constant erred by about 25% against measured oxides. That one was 1.6 to 1.8 times too high for five of nine films with much La or Zr, and only 0.4 to 0.6 of the four highest measured constants, those of Nb₂O₅, SrTa₂O₆, LaLuO₃ and a bismuth borate.", "electronic_dielectric_constant": 2.51, "static_dielectric_constant": 4.81, "mean_born_charges_e": {"B": 2.28, "N": -1.95, "O": -1.72, "Si": 3.24}}, "run_times": ["r²SCAN+rVV10 relaxation, perturbation theory with a field and Allen–Feldman sums in our DFT code (101 atoms): 579 s on 16 vCPUs (AMD EPYC)."]}